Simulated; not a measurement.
{"formula": "Sr5Au2O8", "space_group": "I4/mmm", "property": "Mössbauer parameters", "of": {"nucleus": "197Au"}, "method": {"name": "r²SCAN", "program": "dft", "known_error": "Those of linear gold(I) were 11 to 38% too small, and those of square-planar gold(III) up to 1.9 mm/s off, most of all where the measured one is near zero."}, "notes": ["Spin–orbit coupling is left out, which can move the gradients at and beside Au. In our tests it moved some heavy elements' by next to nothing, and Bi's in Bi₂Se₃ by over half.", "The remaining notes are on the crystal's structure and ground state.", "In our tests on compounds of Rh, Ir, Pd, Pt or Au with oxygen or a halogen, the gap in r²SCAN was typically 30 to 50% narrower than HSE06's, which may itself be too wide."], "values": {"sites": {"Au": {"isomer_shift_mm_per_s": null, "quadrupole_splitting_mm_per_s": 1.93, "Vzz_1e21_V_per_m2": 18.2, "asymmetry": 0, "Vzz_axis": "along c"}}}, "structure": {"cell": {"a": 8.315, "c": 6.526}, "sites": [["Sr", "2a", 0, 0, 0], ["Sr", "8h", 0.2774, 0.2774, 0], ["Au", "4d", 0, 0.5, 0.25], ["O", "16n", 0, 0.2565, 0.2385]], "relaxed_in": "r²SCAN", "starting_structure": "a calculated one from the Materials Project"}, "ground_state": {"method": "r²SCAN", "program": "dft", "energy_above_hull_meV_per_atom": 0, "magnetic_order": "none"}, "notes_on_the_results": {"notes": ["The parameters are for atoms at rest. Velocities are for the γ ray of 77.3 keV. The splitting has the sign of eQVzz, for the ground level's tabulated quadrupole moment Q of +547 mb (Stone, IAEA, INDC(NDS)-0833, 2021).", "At Au the isomer shift comes out as +1.89 mm/s.", "By Löwdin's projections in the DFT code, Au's d orbitals hold 9.04 electrons, and dxy + dx²−y² − (dxz + dyz)/2 − dz² is −0.61, with z along the axis of Vzz. These counts move charge from anions to cations, so they compare only between sites with like neighbours, and to about 0.03 electron. A positive imbalance makes Vzz more positive, but uneven p orbitals, which aren't counted, often outweigh it.", "The isomer shift is against a source in Pt, from the density at the nucleus by a straight line that is fitted to the measured shifts of 12 sites. It misses those by nearly a fifth of their range, so the shift isn't given as a value."]}, "run_times": {"this_property": ["r²SCAN single point with electric field gradients (15 atoms, 192 k-points): 17 s on 4 vCPUs (Intel Xeon).", "r²SCAN single point (15 atoms, 192 k-points): 14 s on 4 vCPUs (AMD EPYC).", "Together these used 2.1 vCPU-minutes."]}}